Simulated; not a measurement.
{"material": "amorphous Ni₆₁Cu₁₆Ca₁₃Ti₁₀", "family": "amorphous metals", "design": {"base": "Ni", "second": "Ca", "second_percent": 13, "third": "Ti", "third_percent": 10, "fourth": "Cu", "fourth_percent": 16}, "nominal_atomic_percent": {"Ca": 13.0, "Cu": 16.0, "Ni": 61.0, "Ti": 10.0}, "method": "One cell of this glass, which learned potentials quenched from the melt and DFT then relaxed. One cell's values scatter about the glass's. So fast a quench leaves more disorder than a real glass has, and the composition may really crystallise or unmix. VASP then calculated the cells in r²SCAN at one k-point, without spin. A cell counts as relaxed if no force is over 0.15 eV/Å. For the moduli, our DFT code relaxed the atoms of this cell further, to a tolerance of 0.01 eV/Å, in r²SCAN at one k-point, at VASP's volume and with spin treated as in VASP. No atom moved by more than 0.04 Å. Our DFT code then relaxed the atoms again under each of six strains, at ±1%. A cell gives no moduli if an atom then moves by over 0.15 Å. One k-point is coarse for a metal, so a finer mesh could move the moduli either way. The moduli are Voigt's averages, an upper bound. Neighbours are counted within the mean of their solid-angle shells, and their means are over the atoms. The mean bond length averages each kind of bond's median. The formation energy is from the elements' crystals and molecules, whose runs had their own cutoff and k-meshes, with no correction.", "check_against_measurements": {"summary": "Against measurements on amorphous metals, this method's mean error, and its root-mean-square error in a change, were: density 3% high and 9% (31 cases); Young's modulus 9% low and 17% (58 cases, and 2 with no value). Over amorphous materials of all sorts, they were 1% high and 2% for 50 bond lengths, and 1% high and 13% for 53 coordination numbers. No formation energy or thermal conductivity was compared. Magnetisations were compared almost only for alloys rich in Fe, Co and Ni. The spins start parallel, so a dilute alloy can keep a moment here and really be no ferromagnet, as Co₄₅Y₅₅ did, with 0.12 T. Moduli for which DFT relaxed the atoms under strain, as here, weren't compared with measurements. In those that were, a learned potential proposed how the atoms shift, which relaxes them less fully, and so gives stiffer values. So this record's method is probably further below measured moduli, on average, than that comparison shows.", "properties": {"density": {"bar": "missed, with an error in a change of 9%, against a bar of 5.5% and 80% for predicting no change", "least_change_taken_as_resolved": "10%"}, "Young's modulus": {"bar": "unchecked", "least_change_taken_as_resolved": "22%"}}}, "atoms_in_the_cell": {"Ca": 13, "Cu": 16, "Ni": 61, "Ti": 10}, "density_g_per_cm3": 6.758, "youngs_modulus_gpa": 77.217, "mean_coordination": 11.88, "mean_bond_length_angstrom": 2.652, "formation_energy_ev_per_atom": -0.049, "bulk_modulus_gpa": 110.843, "shear_modulus_gpa": 27.898, "failures": [], "structure_from_the_learned_potential": {"cubic_cell_side_angstrom": 11.172, "positions_angstrom": {"Ca": [[6.498, 0.233, 7.083], [7.696, 9.879, 2.279], [2.668, 4.262, 0.414], [4.016, 8.337, 7.644], [3.12, 8.423, 4.238], [8.404, 1.638, 4.402], [1.748, 5.258, 3.265], [5.602, 3.866, 5.071], [9.449, 9.664, 5.951], [7.141, 6.027, 2.215], [8.014, 5.9, 6.958], [5.753, 3.359, 0.081], [11.008, 8.167, 3.527]], "Cu": [[1.265, 7.661, 8.448], [4.477, 6.186, 3.149], [7.566, 2.128, 9.225], [10.039, 3.479, 5.975], [6.767, 2.946, 2.649], [5.262, 1.07, 9.741], [8.501, 4.564, 4.4], [10.241, 7.407, 7.769], [4.241, 2.767, 2.657], [3.302, 5.727, 5.566], [6.234, 9.657, 9.368], [6.018, 8.42, 4.006], [8.272, 7.164, 4.478], [10.239, 10.315, 0.974], [9.397, 7.853, 1.047], [6.691, 8.481, 6.38]], "Ni": [[11.064, 4.168, 1.287], [9.785, 0.88, 10.503], [2.0, 10.194, 8.37], [1.187, 4.378, 5.727], [8.757, 7.105, 9.769], [5.084, 8.215, 1.777], [11.026, 5.002, 7.621], [3.548, 0.873, 1.114], [1.209, 0.032, 11.056], [7.0, 5.739, 10.582], [3.956, 3.622, 9.07], [2.737, 1.78, 10.236], [8.796, 4.634, 9.268], [1.763, 2.307, 2.341], [3.242, 3.439, 6.773], [1.99, 8.935, 10.293], [8.721, 9.495, 10.463], [5.631, 1.127, 3.866], [4.403, 8.212, 10.548], [2.631, 2.803, 4.594], [10.413, 5.792, 5.18], [3.612, 10.617, 10.04], [5.952, 1.009, 1.518], [6.363, 7.204, 8.792], [10.911, 7.961, 10.347], [5.459, 2.621, 7.648], [10.859, 3.592, 3.673], [4.837, 6.217, 0.669], [0.398, 2.512, 10.817], [1.127, 6.714, 6.217], [8.189, 8.786, 8.239], [6.802, 8.022, 11.157], [4.993, 10.342, 5.083], [4.565, 5.868, 9.629], [9.921, 5.794, 2.749], [9.296, 5.549, 0.373], [7.366, 0.286, 10.739], [0.633, 0.09, 6.795], [1.28, 10.986, 2.302], [4.862, 5.341, 7.362], [0.731, 1.069, 8.96], [7.939, 3.068, 7.139], [8.965, 3.615, 2.239], [2.801, 7.266, 1.412], [0.946, 2.428, 6.932], [1.075, 8.987, 6.498], [10.306, 11.013, 3.34], [4.236, 1.418, 5.796], [0.864, 8.833, 1.148], [1.05, 10.465, 4.619], [5.46, 10.195, 0.368], [8.348, 1.37, 1.38], [4.943, 10.36, 2.723], [6.447, 4.39, 8.77], [9.773, 1.215, 6.877], [1.521, 3.498, 8.971], [0.45, 6.49, 0.998], [5.5, 6.64, 5.426], [2.876, 10.647, 6.137], [8.728, 11.095, 8.614], [2.34, 6.647, 10.286]], "Ti": [[10.177, 2.729, 8.551], [10.813, 9.983, 9.06], [3.117, 9.685, 1.143], [0.518, 1.615, 4.701], [3.095, 1.27, 7.96], [10.749, 1.638, 1.774], [9.078, 3.195, 11.142], [11.168, 5.419, 9.967], [3.165, 0.54, 3.677], [2.444, 5.421, 8.036]]}}, "structure_relaxed_by_dft": {"cubic_cell_side_angstrom": 11.121, "positions_angstrom": {"Ca": [[6.439, 0.214, 7.05], [7.675, 9.791, 2.289], [2.636, 4.168, 0.386], [4.008, 8.307, 7.593], [3.07, 8.392, 4.232], [8.406, 1.628, 4.429], [1.769, 5.222, 3.194], [5.591, 3.868, 5.022], [9.423, 9.618, 5.921], [7.073, 5.987, 2.2], [8.025, 5.874, 6.934], [5.755, 3.353, 0.075], [10.964, 8.12, 3.512]], "Cu": [[1.281, 7.584, 8.435], [4.459, 6.239, 3.182], [7.487, 2.15, 9.143], [9.978, 3.506, 5.971], [6.768, 2.907, 2.648], [5.203, 1.118, 9.655], [8.448, 4.541, 4.367], [10.227, 7.426, 7.718], [4.265, 2.717, 2.624], [3.267, 5.712, 5.517], [6.249, 9.641, 9.333], [5.958, 8.361, 3.977], [8.175, 7.129, 4.467], [10.224, 10.224, 1.02], [9.343, 7.772, 1.021], [6.708, 8.442, 6.329]], "Ni": [[10.995, 4.157, 1.306], [9.752, 0.799, 10.496], [1.998, 10.191, 8.33], [1.176, 4.396, 5.665], [8.724, 7.049, 9.711], [5.077, 8.155, 1.744], [10.983, 5.027, 7.603], [3.517, 0.842, 1.093], [1.182, 0.052, 11.014], [6.919, 5.749, 10.532], [3.942, 3.594, 9.006], [2.707, 1.716, 10.132], [8.672, 4.57, 9.28], [1.799, 2.254, 2.335], [3.239, 3.461, 6.692], [2.011, 8.899, 10.228], [8.711, 9.498, 10.441], [5.654, 1.096, 3.871], [4.435, 8.185, 10.486], [2.628, 2.8, 4.54], [10.344, 5.792, 5.139], [3.663, 10.539, 9.94], [5.911, 1.007, 1.533], [6.328, 7.169, 8.685], [10.853, 7.956, 10.29], [5.441, 2.609, 7.582], [10.817, 3.56, 3.694], [4.704, 6.148, 0.672], [0.353, 2.508, 10.773], [1.117, 6.691, 6.198], [8.182, 8.753, 8.192], [6.82, 8.004, 11.083], [4.978, 10.274, 5.056], [4.547, 5.863, 9.571], [9.849, 5.796, 2.735], [9.194, 5.473, 0.385], [7.315, 0.381, 10.715], [0.619, 0.117, 6.747], [1.327, 10.886, 2.304], [4.805, 5.349, 7.304], [0.639, 1.064, 8.925], [7.874, 3.069, 7.071], [8.944, 3.585, 2.246], [2.772, 7.241, 1.474], [0.898, 2.491, 6.911], [1.058, 8.959, 6.511], [10.279, 10.98, 3.339], [4.237, 1.433, 5.742], [0.885, 8.75, 1.135], [1.047, 10.405, 4.607], [5.472, 10.155, 0.355], [8.365, 1.295, 1.473], [4.927, 10.29, 2.698], [6.393, 4.415, 8.689], [9.71, 1.215, 6.92], [1.488, 3.481, 8.941], [0.443, 6.435, 0.98], [5.491, 6.616, 5.425], [2.876, 10.602, 6.105], [8.621, 11.051, 8.603], [2.357, 6.597, 10.292]], "Ti": [[10.092, 2.766, 8.536], [10.759, 9.935, 8.982], [3.124, 9.62, 1.096], [0.583, 1.622, 4.699], [3.006, 1.31, 7.848], [10.746, 1.599, 1.758], [9.027, 3.088, 11.108], [11.078, 5.393, 9.955], [3.189, 0.533, 3.66], [2.434, 5.367, 8.042]]}}, "run_times": ["tight r²SCAN relaxation in our DFT code, 6 runs (100 atoms): 28 to 50 s each on 16 vCPUs (AMD EPYC, Intel Xeon).", "r²SCAN relaxations in our DFT code at a strain of each sign, 27 runs (100 atoms): 57 to 224 s each on 16 vCPUs (AMD EPYC, Intel Xeon)."]}